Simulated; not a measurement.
{"formula": "C8H9NO6", "space_group": "Pc", "property": "relaxed structure and formation energy", "method": {"name": "r²SCAN+rVV10", "program": "dft", "known_error": "On molecular and organic crystals with hydrogen in our tests, none with a Hubbard U, it put 14 formation energies 0.1 eV per atom below their measured enthalpies, and made volumes 5% too small, on average. Its competing phases and elements may have used any of our builds. Put on one zero, their energies agreed within 0.13 meV per atom in nine of ten, but about one magnetic run in fifty ended in another state."}, "notes": ["The hull is built from a list of measured and predicted phases of these elements, in the same method. Most of those were relaxed by a learned potential and then loosely by DFT, which in a few left the potential's cell as it was.", "The formation energy leaves out zero-point energy, which matters with so much hydrogen, and in our tests those of compounds rich in N–H bonds lay 0.06 to 0.19 eV per atom below their measured enthalpies.", "The cohesive energy is relative to free atoms, and not to free molecules.", "An organic compound can lie far above the hull and still keep, since its bonds change only over high barriers.", "The groups are judged by their atoms' distances, and leave out bonds to metals.", "A label such as C1 counts that element's sites, in the structure's order.", "The formation energy is relative to graphite, H₂ molecules, O₂ molecules and N₂ molecules.", "Our list of phases has no other structure of this formula, so none was compared.", "In a crystal of molecules, the gap in r²SCAN+rVV10 was typically 35 to 45% narrower than by G₀W₀ in our tests."], "structure": {"cell": {"a": 5.689, "b": 5.157, "c": 15.403, "beta": 95.73}, "sites": [["C", "2a", 0, 0.0064, 0], ["C", "2a", 0.0631, 0.2896, 0.3847], ["C", "2a", 0.1311, 0.065, 0.4319], ["C", "2a", 0.2485, 0.373, 0.6751], ["C", "2a", 0.4978, 0.3075, 0.7149], ["C", "2a", 0.5329, 0.012, 0.7162], ["C", "2a", 0.7439, 0.3515, 0.473], ["C", "2a", 0.8704, 0.4315, 0.4059], ["H", "2a", 0.0435, 0.1743, 0.0409], ["H", "2a", 0.1629, 0.3518, 0.3323], ["H", "2a", 0.3794, 0.0142, 0.8609], ["H", "2a", 0.5101, 0.3777, 0.7823], ["H", "2a", 0.592, 0.4513, 0.494], ["H", "2a", 0.6394, 0.3852, 0.1613], ["H", "2a", 0.7225, 0.077, 0.5691], ["H", "2a", 0.8204, 0.3926, 0.8705], ["H", "2a", 0.9235, 0.3451, 0.6979], ["O", "2a", 0.087, 0.2889, 0.7241], ["O", "2a", 0.2098, 0.4908, 0.607], ["O", "2a", 0.3144, 0.0809, 0.9156], ["O", "2a", 0.4716, 0.1142, 0.2793], ["O", "2a", 0.621, 0.0851, 0.1516], ["O", "2a", 0.6665, 0.4211, 0.6668], ["N", "2a", 0.8138, 0.1365, 0.5169]], "relaxed_in": "r²SCAN+rVV10", "before_relaxation": {"source": "a measured one from the Crystallography Open Database", "space_group": "Pc", "cell": {"a": 5.756, "b": 5.187, "c": 16.321, "beta": 92.19}, "sites": [["C", "2a", 0, 0.0148, 0], ["C", "2a", 0.0274, 0.2591, 0.3834], ["C", "2a", 0.1139, 0.0497, 0.429], ["C", "2a", 0.2558, 0.3763, 0.6738], ["C", "2a", 0.4948, 0.3168, 0.7131], ["C", "2a", 0.5295, 0.0219, 0.7156], ["C", "2a", 0.7286, 0.3205, 0.4792], ["C", "2a", 0.8355, 0.3944, 0.409], ["H", "2a", 0.0529, 0.152, 0.0321], ["H", "2a", 0.0989, 0.308, 0.3361], ["H", "2a", 0.3539, 0.025, 0.8631], ["H", "2a", 0.5039, 0.386, 0.7691], ["H", "2a", 0.5989, 0.409, 0.4971], ["H", "2a", 0.6569, 0.409, 0.1641], ["H", "2a", 0.7299, 0.059, 0.5571], ["H", "2a", 0.7789, 0.465, 0.8791], ["H", "2a", 0.9649, 0.375, 0.7031], ["O", "2a", 0.0882, 0.3127, 0.7229], ["O", "2a", 0.2277, 0.4706, 0.6068], ["O", "2a", 0.2997, 0.0907, 0.9095], ["O", "2a", 0.4564, 0.099, 0.2746], ["O", "2a", 0.6284, 0.0767, 0.1563], ["O", "2a", 0.6711, 0.4262, 0.6672], ["N", "2a", 0.8151, 0.1192, 0.5217]]}}, "values": {"formation_energy_eV_per_atom": -0.569, "energy_above_hull_meV_per_atom": 186, "cohesive_energy_eV_per_atom": 4.93, "band_gap_eV": 3.22, "gap_is_direct": true, "least_direct_gap_eV": 3.22, "density_g_per_cm3": 1.59, "volume_Å3_per_atom": 9.37, "magnetic_order": "none", "covalent_groups_of_non_metals_per_formula_unit": {"C5H6NO": 1, "C3H3O5": 1}, "dimensions_of_bonding": 0, "is_polar": true, "nearest_neighbours_Å": {"H–O": 1.01, "H–N": 1.05, "C–H": 1.08, "C–O": 1.21}, "neighbours": {"C1 and C7": "1 H at 1.08 Å, 1 N at 1.34 Å and 1 C at 1.38 to 1.40 Å (N–C–C 118 to 120°)", "C2 and C8": "1 H at 1.08 Å and 2 C at 1.38 to 1.40 Å (C–C–C 120°)", "C3": "1 O at 1.33 Å and 2 C at 1.40 Å", "C4 and C6": "2 O at 1.21 to 1.32 Å (125 to 126° apart) and 1 C at 1.53 to 1.54 Å", "C5": "1 H at 1.10 Å, 1 O at 1.40 Å and 2 C at 1.53 and 1.54 Å", "H1, H2, H4, H5 and H8": "1 C at 1.08 to 1.10 Å", "H3, H6 and H9": "1 O at 1.01 to 1.02 Å, facing 1 O at 1.54 to 1.56 Å (O–H···O 174 to 175°)", "H7": "1 N at 1.05 Å, facing 1 O at 1.67 Å (N–H···O 165°)", "O1, O3 and O6": "1 H at 1.01 to 1.02 Å and 1 C at 1.32 to 1.40 Å", "O2, O4 and O5": "1 C at 1.21 to 1.26 Å", "N": "1 H at 1.05 Å and 2 C at 1.34 Å (C–N–C 124°)"}, "lowest_mixture_of_other_formulas": [{"formula": "NH4HCO3", "space_group": "Pccn", "share_of_atoms": 0.417, "formation_energy_eV_per_atom": -0.965, "structure_is_from": "the Materials Project"}, {"formula": "C", "share_of_atoms": 0.271}, {"formula": "H2O", "space_group": "R-3", "share_of_atoms": 0.25, "formation_energy_eV_per_atom": -1.067, "structure_is_from": "the Materials Project"}, {"formula": "CO2", "space_group": "Pa-3", "share_of_atoms": 0.062, "formation_energy_eV_per_atom": -1.384, "structure_is_from": "the Materials Project"}], "energy_above_that_mixture_meV_per_atom": 186}, "measured": ["The calculation began from the structure of COD 2014474 (Fukunaga et al., Acta Crystallographica, Section C: Crystal Structure Communications, 2004, doi:10.1107/s0108270104019201).", "Measured: volume 9.46 Å³/atom (298 K, diffraction).", "Measured: volume 10.14 Å³/atom (298 K, diffraction)."], "notes_on_the_results": {"notes": ["DFT reaches this structure both by itself and after a learned potential has taken the relaxation's first steps. No distortion of lower symmetry was looked for, except any that an order of spins or orbitals brings, so the crystal may be unstable against one.", "Its volume ends 8% smaller than in the measured structure from which it began. The calculation leaves out thermal and zero-point expansion.", "The strongest bonds, judged by their lengths, form separate C₅H₆ON and C₃H₃O₅ groups, and the shortest contact between those is H–O at 1.54 Å. That joins two of one kind of part, and not parts of different kinds. Between atoms other than H it is O–O at 2.56 Å.", "No moments survive from a start with parallel spins.", "The band gap is direct, at the zone-boundary point k = (0, 0.5, 0). Here k is in the reciprocal axes of the conventional cell."]}, "run_times": {"relaxation_and_ground_state": ["The learned potential PET-MAD, first guess at the structure, which DFT may not use (48 atoms): 37 s on 4 vCPUs (AMD EPYC).", "r²SCAN+rVV10 single point, 2 runs (48 atoms, 18 k-points, spin-polarised): 19 to 22 s each on 16 vCPUs (Intel Xeon).", "r²SCAN+rVV10 relaxation, 5 runs (48 atoms): from 11 s (18 k-points, 2 steps) to 62 s (18 k-points, 14 steps) on 16 vCPUs (Intel Xeon), summing to 2.7 min.", "r²SCAN+rVV10 single point with band energies, 2 runs (48 atoms, 24 k-points): 24 s (bands at 23 k-points) and 29 s (bands at 76 k-points) on 16 vCPUs (Intel Xeon).", "Together these used 71 vCPU-minutes."]}}